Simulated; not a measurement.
{"formula": "Li(NH3)Cl", "space_group": "Cmc2_1", "property": "one free layer's structure and bands, and the energy to peel it off the crystal", "method": {"name": "r²SCAN+rVV10, with HSE06 for the gap that is marked so", "program": "dft", "known_error": "In our tests its exfoliation energies lay within the wide scatter of measurements for three crystals and 35% under the one measurement for a fourth, the gaps of 11 monolayers were on average a fifth narrower than tunnelling spectra give on a substrate (which itself narrows them), and the ionisation energies of three dichalcogenides were within 0.15 eV of the usual values on a substrate, so that with the narrow gaps their affinities came out 0.4 to 0.6 eV too large, while wide-gap BN's ionisation energy was 1.5 eV too small. Those tests were all without HSE06."}, "notes": ["Energies are for each Å² that the layer has in the crystal.", "The layers touch through hydrogen atoms and may be held by hydrogen bonds, which hold none of the crystals in our tests.", "The layer's values leave out spin–orbit coupling.", "The shortest contact between the crystal's layers is H–H.", "The layer was relaxed with about 14 Å of vacuum between its images, keeping its symmetry, and wasn't tested for distortions or unstable vibrations. Its cell is converged to about 0.3% by its stress, with any steps made between relaxations in fixed cells.", "The space group and the ground state are the bulk crystal's, as are the sizes of the errors in the later notes, though their warnings about the method hold for the layer too.", "The remaining notes are on the crystal's structure and ground state.", "The gap in r²SCAN+rVV10 is typically 20 to 30% too narrow, by our tests."], "caution": "Some of these results are doubtful; see the notes after them.", "values": {"exfoliation_energy_meV_per_Å2": 23.5, "exfoliation_energy_meV_per_atom": 41, "layer_band_gap_eV": 5.16, "layer_gap_is_direct": true, "layer_valence_top_at": "Γ", "layer_conduction_bottom_at": "Γ", "layer_band_gap_hse06_eV": 5.65, "layer_ionisation_energy_eV": 5.87, "layer_electron_affinity_eV": 0.7, "layer_magnetic_order": "none", "layer_thickness_between_outermost_nuclei_Å": 6.01, "layer_strain_when_freed_percent": {"least": -5.5, "greatest": 2.1}, "layer_spacing_in_the_crystal_Å": 6.49, "shortest_contact_between_layers_Å": 2.59}, "structure": {"free_layer": {"layer_group_in_its_standard_setting": "pm2_1n", "cell": {"a": 3.92, "b": 5.195, "gamma": 90.0}, "columns": ["element", "x", "y", "height_Å"], "atoms": [["Li", 0.5, 0.622, -0.864], ["Li", 0.0, 0.1221, 0.864], ["N", 0.5, 0.365, -2.404], ["N", 0.0, 0.865, 2.404], ["H", 0.2928, 0.3805, -3.003], ["H", 0.7072, 0.3805, -3.003], ["H", 0.5, 0.182, -2.042], ["H", 0.0, 0.682, 2.042], ["H", 0.2072, 0.8805, 3.003], ["H", 0.7928, 0.8805, 3.003], ["Cl", 0.0, 0.8773, -1.133], ["Cl", 0.5, 0.3773, 1.133]], "relaxed_in": "r²SCAN+rVV10"}, "bulk_crystal": {"cell": {"a": 3.84, "b": 12.985, "c": 5.496}, "sites": [["Li", "4a", 0, 0.1823, 0], ["N", "4a", 0, 0.07, 0.2539], ["H", "4a", 0, 0.1047, 0.4199], ["H", "8b", 0.2086, 0.0217, 0.2531], ["Cl", "4a", 0, 0.3353, 0.2437]], "relaxed_in": "r²SCAN+rVV10", "starting_structure": "a guess, made by putting other elements into another crystal's structure, and relaxing or resizing it with learned potentials"}}, "ground_state": {"method": "r²SCAN+rVV10", "program": "dft", "energy_above_hull_meV_per_atom": 0, "magnetic_order": "none"}, "notes_on_the_results": {"notes": ["Where the edges lie is less sure than the gap, since other valleys may come close.", "In HSE06, by the DFT code, at the same positions and without spin–orbit coupling, the layer's gap is 5.65 eV, direct or nearly so. The crystal's gap in HSE06 is 6.57 eV.", "The lowest empty level lies so near the vacuum's that it may be a diffuse state, which spreads out from the layer's faces. Its depth, and so the gap and the affinity, can depend much on the functional."]}, "run_times": {"this_property": ["r²SCAN+rVV10 single point, 8 runs (12 atoms): from 7 s (150 k-points) to 12 s (30 k-points, cell with vacuum) on 4 vCPUs (AMD EPYC), summing to 72 s.", "r²SCAN+rVV10 relaxation in a fixed cell, 8 runs (12 atoms): from 7 s (30 k-points, cell with vacuum, 4 steps) to 11 s (30 k-points, cell with vacuum, 7 steps) on 16 vCPUs (AMD EPYC), summing to 72 s.", "r²SCAN+rVV10 single point with band energies (12 atoms, 30 k-points, bands at 50 k-points, cell with vacuum): 10 s on 16 vCPUs (AMD EPYC).", "r²SCAN+rVV10 single point with band energies (12 atoms, 30 k-points, bands at 8 k-points, cell with vacuum): 10 s on 4 vCPUs (AMD EPYC).", "HSE06 single point with band energies (12 atoms, 18 k-points, bands at 3 k-points, cell with vacuum): 18 s on 16 vCPUs (AMD EPYC).", "HSE06 single point (12 atoms, 48 k-points): 8 s on 16 vCPUs (AMD EPYC).", "Together these used 34 vCPU-minutes."]}}